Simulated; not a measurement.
{"formula": "ZnAl2Se4", "space_group": "I-4", "property": "piezoelectric response", "method": {"name": "r²SCAN, from the Berry phases and stresses of strained cells, the Born charges and the vibrations at Γ, at 0 K", "program": "dft", "known_error": "In our tests of r²SCAN on three crystals like wurtzite, d₃₃ was 2 to 20% from the measured one, and a soft crystal's coefficients, or those whose electrons' and atoms' parts largely cancel, can be much further off."}, "notes": ["The coefficients are the independent ones of one domain, in Voigt's notation, with x along a and y in the plane of a and b. e is for a held strain, and d for a free crystal.", "The remaining notes are on the crystal's structure and ground state.", "The gap in r²SCAN is typically 20 to 30% too narrow, by our tests."], "caution": "Some of these results are doubtful; see the notes after them.", "structure": {"cell": {"a": 5.571, "c": 10.909}, "sites": [["Zn", "2a", 0, 0, 0], ["Al", "2b", 0, 0, 0.5], ["Al", "2c", 0, 0.5, 0.25], ["Se", "8g", 0.2385, 0.2511, 0.6313]], "relaxed_in": "r²SCAN", "starting_structure": "a measured one from the Crystallography Open Database"}, "values": {"largest_longitudinal_e_C_per_m2": 0.11, "largest_longitudinal_d_pC_per_N": 1.4, "largest_shear_d_pC_per_N": 2.7, "size_of_hydrostatic_d_pC_per_N": 0.0, "largest_longitudinal_g_mV_m_per_N": 19.0, "largest_thickness_coupling_k2_percent": 0.2, "largest_shear_thickness_coupling_k2_percent": 0.3, "largest_clamped_film_e31f_C_per_m2": 0.1, "largest_harvesting_figure_GPa": 0.1, "e_C_per_m2": {"e14": 0.09, "e15": 0.0, "e31": 0.0, "e36": 0.1}, "d_pC_per_N": {"d14": 2.3, "d15": 0.1, "d31": -0.1, "d36": 2.7}, "elastic_constants_GPa": {"C11": 65.9, "C12": 31.1, "C13": 35.1, "C33": 70.1, "C44": 38.6, "C66": 37.3, "C16": 0.8}}, "ground_state": {"method": "r²SCAN", "program": "dft", "energy_above_hull_meV_per_atom": 0, "magnetic_order": "none"}, "notes_on_the_results": {"notes": ["The longitudinal e is largest in size along (x, y, z) = (0.58, 0.58, 0.58), at +0.11 C/m². Of that, −0.60 comes from the electrons with the atoms held, and +0.71 from the atoms' shifts.", "A plate's most nearly longitudinal thickness vibration has a coupling k² of up to 0.2%, with the plate's normal along (x, y, z) = (0.58, 0.58, 0.57). Along it, the static permittivity with the cell held is 8.3, and the stiffness against stretching is 96 GPa. A shear thickness vibration's k² is up to 0.3%, with the normal along (x, y, z) = (0.71, 0.00, 0.70). Its motion is along (x, y, z) = (0.01, 1.00, −0.01), with an e of 0.09 C/m² in size and a stiffness at zero field of 37.9 GPa. The static permittivity along that normal is 8.3.", "In a film that its substrate holds in the plane, the transverse coefficient e₃₁,f, which is the charge on its faces for a stretch in the plane, is up to 0.10 C/m² in size, with the film's normal along c. With that normal, e₃₁,f is −0.10 C/m² for a stretch along (x, y, z) = (−0.71, 0.71, 0.00), against +0.10 for one across that. Of the −0.10, +0.53 comes from the electrons with the atoms held, and −0.63 from the atoms' shifts, to which the vibration at 324 cm⁻¹ (75% Al and 25% Se, by kinetic energy) gives −0.52. The harvesting figure e₃₁,f²/ε is up to 0.1 GPa, with the normal along c, where the film's relative permittivity is 8.4.", "In size, the largest longitudinal d is 1.4 pC/N, along (x, y, z) = (0.58, 0.58, 0.58). The largest voltage coefficient g of a plate with electrodes on its faces, which is d over the free crystal's permittivity, both along its normal, is 19.0 mV m/N, along (x, y, z) = (0.58, 0.58, 0.58). The largest shear coefficient of any cut is 2.7 pC/N in size, with the field along c, and the shear in the plane normal to the field. The crystal isn't polar, so an equal pressure on all sides gives no polarisation.", "The electrons' and the atoms' parts largely cancel, so e and the figures that follow from it are rough.", "The remaining notes are on the crystal's structure and ground state.", "Only estimates put some other structures of this formula higher, so one may still be lower. They rest partly on a stored DFT result in the DFT code's r²SCAN+rVV10, shifted by a fit to the scale of the DFT code's r²SCAN, and partly on a structure that a learned potential relaxed, and DFT didn't."]}, "run_times": {"this_property": ["r²SCAN DFPT Γ-point phonons, permittivity and Born charges with their ground state (7 atoms, 5×5×5 k-mesh, 5×5×5 k-mesh for the density and further k-points of its own for the field's response): 28 s on 16 vCPUs (AMD EPYC).", "r²SCAN single point with Berry-phase polarisation, 5 runs (7 atoms, 5×5×5 k-mesh): 34 to 67 s each on 4 vCPUs (AMD EPYC), summing to 4.3 min.", "Together these used 25 vCPU-minutes."]}}